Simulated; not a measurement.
{"material": "Ni(111) on NaF(110) (rock salt structure)", "family": "metal films on oxides and halides", "design": {"metal": "Ni(111)", "substrate": "NaF(110)"}, "interface": "Ni(111) on NaF(110) (rock salt structure)", "metal_structure": "fcc", "model": "A clean film on a clean face, at 0 K. It is strained to a common cell with at least six of its atoms to a layer, and never to a smaller one or a multiple of that, even where the two lattices match, so it usually meets the face at many different sites. The work of adhesion is the work to part them, or twice the metal's surface energy if that is less. The contact angle follows from it by the Young–Dupré equation.", "method": "r²SCAN+rVV10 with PAW at 450 eV, in the DFT code. The learned potential PET-MAD searched for the face's reconstruction and the film's placing, and DFT relaxed the lowest that it found, with the ceramic's lower half held and the film's outer layers rigid. There is no dipole correction. Each material's crystal and surface energy, and an insulator's band edges, were calculated once beforehand, and aren't among this design's timed runs.", "check_against_measurements": {"summary": "The work of adhesion was compared with published wetting, mostly read at second hand (Harding 1970, Ogino 1973, Li 1992, Gladkikh 2015, and others). Nearly all is of liquid drops, whose works were divided by 0.78, the median ratio of the liquids' measured tensions to the calculated surface energies. On 46 pairs, changes were 0.73 J/m² off, against 0.84 for predicting none, but changes of substrate alone were no better than predicting none, and Fe, Co and Ni on silica came out about 1 J/m² too low. So the least change is supported only for a change of metal. A single contact angle, fitted to all pairs, does better, at 0.60. Pairs that reacted in the laboratory were left out, though some are allowed here, such as Ti on MgO. The angle was not scored, and the height and the barrier are unchecked. Three pairs that were found later, on Y₂O₃ and BaTiO₃, were missed by 0.4 to 0.6 J/m², and leave those figures nearly as they are. Only 16 of the listed crystals were compared, so the rest are unchecked, as are films of Sb, Bi and compounds.", "properties": {"work of adhesion": {"bar": "missed, with an error in a change of 0.73 J/m² where at most 0.45 was allowed, and 73% of signs right where 80% were needed", "least_change_taken_as_resolved": "0.8 J/m²"}}, "failed": {"a work of adhesion's change between two substrates": "an error in a change of 0.68 J/m², against a bar of 0.45 and 0.60 for predicting no change"}}, "warnings": ["The pair was screened for reactions by a potential with no spin, which can miss this metal's."], "work_of_adhesion_J_per_m2": 0.62, "work_to_part_J_per_m2": 0.62, "work_to_part_before_sides_relax_J_per_m2": 0.81, "work_to_part_by_PET_MAD_J_per_m2": 0.43, "given_back_as_sides_relax_J_per_m2": {"film": 0.13, "ceramic": 0.05}, "contact_angle_degrees": 138, "metal_surface_energy_J_per_m2": 2.47, "ceramic_surface_energy_mean_of_both_faces_J_per_m2": 0.83, "first_layer_above_highest_ceramic_atom_angstrom": 2.3, "first_layer_to_nearest_ceramic_atom": {"Ni–F": {"least_angstrom": 2.16, "mean_angstrom": 2.89, "film_atoms": 17, "film_atoms_near_the_least": 4, "near_means_within_angstrom": 0.35}, "Ni–Na": {"least_angstrom": 2.68, "mean_angstrom": 3.02, "film_atoms": 17, "film_atoms_near_the_least": 8, "near_means_within_angstrom": 0.35}}, "in_the_top_angstrom_of_a_cell_of_the_bare_face": "1 F and 1 Na", "area_angstrom2": 88.6, "film_principal_strains": [0.0186, -0.0163], "angle_as_laid_between_film_shortest_in_plane_bond_and_face_shortest_repeat_degrees": 19.5, "k_mesh": [4, 2, 1], "electron_barrier_with_HSE06_edges_eV": 3.37, "ceramic_HSE06_gap_on_its_mesh_eV": 8.73, "barrier_range_over_the_middle_atoms_eV": 0.21, "barrier_definition": "The bulk's HSE06 conduction edge, lined up on the electrostatic potential at the slab's middle atoms, less the slab's r²SCAN+rVV10 Fermi level. The range is the span of those atoms' line-ups. That span is between single sites of a thin, relaxed slab, and isn't the mean's error. In 173 test designs the innermost atoms alone moved the mean by at most about 0.25 eV.", "bulk_HSE06_and_r2SCAN_edges_seconds_on_16_CPUs": 4, "structure_relaxed_by_PET_MAD": {"cell_angstrom": [[6.464, 0.0, 0.0], [0.0, 13.712, 0.0], [0.0, 0.0, 27.486]], "elements": ["F", "F", "F", "F", "F", "F", "Na", "Na", "Na", "Na", "Na", "Na", "F", "F", "F", "F", "F", "F", "Na", "Na", "Na", "Na", "Na", "Na", "F", "F", "F", "F", "F", "F", "Na", "Na", "Na", "Na", "Na", "Na", "F", "F", "F", "F", "F", "F", "Na", "Na", "Na", "Na", "Na", "Na", "F", "F", "F", "F", "F", "F", "Na", "Na", "Na", "Na", "Na", "Na", "F", "F", "F", "F", "F", "F", "Na", "Na", "Na", "Na", "Na", "Na", "Ni", "Ni", "Ni", "Ni", "Ni", "Ni", "Ni", "Ni", "Ni", "Ni", "Ni", "Ni", "Ni", "Ni", "Ni", "Ni", "Ni", "Ni", "Ni", "Ni", "Ni", "Ni", "Ni", "Ni", "Ni", "Ni", "Ni", "Ni", "Ni", "Ni", "Ni", "Ni", "Ni", "Ni", "Ni", "Ni", "Ni", "Ni", "Ni", "Ni", "Ni", "Ni", "Ni", "Ni", "Ni", "Ni", "Ni", "Ni", "Ni", "Ni", "Ni", "Ni", "Ni", "Ni", "Ni", "Ni", "Ni", "Ni", "Ni", "Ni", "Ni", "Ni", "Ni", "Ni", "Ni", "Ni", "Ni", "Ni"], "positions_angstrom": [[6.463, 2.282, 5.5], [6.463, 6.853, 5.5], [6.463, 11.424, 5.5], [3.231, 2.282, 5.5], [3.231, 6.853, 5.5], [3.231, 11.424, 5.5], [0.001, 13.709, 5.534], [0.001, 4.568, 5.534], [0.001, 9.138, 5.534], [3.233, 13.709, 5.534], [3.233, 4.568, 5.534], [3.233, 9.138, 5.534], [1.616, 13.71, 7.065], [1.616, 4.569, 7.065], [1.616, 9.139, 7.065], [4.848, 13.71, 7.065], [4.848, 4.569, 7.065], [4.848, 9.139, 7.065], [1.616, 2.283, 7.053], [1.616, 6.854, 7.053], [1.616, 11.424, 7.053], [4.848, 2.283, 7.053], [4.848, 6.854, 7.053], [4.848, 11.424, 7.053], [0.0, 2.285, 8.72], [0.0, 6.856, 8.72], [0.0, 11.427, 8.72], [3.232, 2.285, 8.72], [3.232, 6.856, 8.72], [3.232, 11.427, 8.72], [0.0, 0.0, 8.72], [0.0, 4.571, 8.72], [0.0, 9.141, 8.72], [3.232, 0.0, 8.72], [3.232, 4.571, 8.72], [3.232, 9.141, 8.72], [1.632, 0.002, 10.352], [1.593, 4.587, 10.388], [1.609, 9.153, 10.405], [4.871, -0.011, 10.382], [4.836, 4.574, 10.359], [4.857, 9.132, 10.404], [1.613, 2.289, 10.298], [1.606, 6.87, 10.311], [1.621, 11.435, 10.316], [4.851, 2.285, 10.299], [4.844, 6.851, 10.316], [4.859, 11.415, 10.312], [6.467, 2.294, 11.941], [6.462, 6.869, 12.004], [6.474, 11.416, 11.999], [3.233, 2.289, 11.941], [3.207, 6.855, 11.975], [3.26, 11.435, 11.974], [6.509, 0.011, 11.997], [6.422, 4.565, 12.012], [6.465, 9.145, 12.076], [3.278, 0.017, 11.984], [3.187, 4.558, 11.986], [3.232, 9.146, 12.017], [1.698, -0.074, 13.529], [1.52, 4.382, 13.748], [1.712, 9.017, 13.734], [4.978, 0.198, 13.718], [4.752, 4.651, 13.547], [4.756, 9.277, 13.72], [1.621, 2.147, 13.456], [1.612, 6.741, 13.504], [1.644, 11.404, 13.5], [4.844, 2.42, 13.454], [4.823, 6.888, 13.494], [4.86, 11.558, 13.496], [5.948, 5.53, 16.062], [10.165, 4.712, 15.981], [7.859, 3.964, 15.825], [6.319, 7.923, 16.078], [10.495, 7.118, 16.109], [8.234, 6.351, 16.15], [6.692, 10.385, 16.084], [4.45, 9.519, 15.808], [8.566, 8.782, 15.818], [7.077, 12.773, 16.05], [4.8, 11.956, 16.145], [8.999, 11.166, 16.121], [7.441, 15.219, 16.096], [5.159, 14.345, 15.832], [9.329, 13.587, 16.009], [5.575, 16.806, 16.087], [9.736, 15.998, 16.07], [7.31, 5.199, 18.014], [5.019, 4.401, 18.019], [9.2, 3.614, 17.963], [7.694, 7.657, 18.016], [5.42, 6.827, 18.033], [9.608, 6.009, 18.035], [8.068, 10.04, 18.017], [5.762, 9.247, 18.007], [9.94, 8.471, 17.934], [8.449, 12.479, 18.024], [6.185, 11.67, 18.04], [10.368, 10.828, 18.012], [8.827, 14.891, 18.022], [6.517, 14.09, 17.989], [4.246, 13.291, 18.01], [6.948, 16.526, 17.999], [4.662, 15.674, 17.981], [8.691, 4.907, 19.985], [6.41, 4.101, 19.985], [4.128, 3.294, 19.985], [9.072, 7.327, 19.985], [6.79, 6.52, 19.985], [4.509, 5.714, 19.985], [9.452, 9.747, 19.985], [7.17, 8.94, 19.985], [4.889, 8.134, 19.985], [9.832, 12.167, 19.985], [7.551, 11.36, 19.985], [5.269, 10.553, 19.985], [10.212, 14.586, 19.985], [7.931, 13.78, 19.985], [5.649, 12.973, 19.985], [8.311, 16.2, 19.985], [6.03, 15.393, 19.985], [5.903, 5.445, 21.986], [10.086, 4.638, 21.986], [7.804, 3.832, 21.986], [6.283, 7.865, 21.986], [10.466, 7.058, 21.986], [8.184, 6.252, 21.986], [6.663, 10.285, 21.986], [4.382, 9.478, 21.986], [8.564, 8.671, 21.986], [7.044, 12.704, 21.986], [4.762, 11.898, 21.986], [8.945, 11.091, 21.986], [7.424, 15.124, 21.986], [5.142, 14.318, 21.986], [9.325, 13.511, 21.986], [5.523, 16.737, 21.986], [9.705, 15.931, 21.986]]}, "structure_relaxed_by_DFT": {"cell_angstrom": [[6.464, 0.0, 0.0], [0.0, 13.712, 0.0], [0.0, 0.0, 27.486]], "elements": ["F", "F", "F", "F", "F", "F", "Na", "Na", "Na", "Na", "Na", "Na", "F", "F", "F", "F", "F", "F", "Na", "Na", "Na", "Na", "Na", "Na", "F", "F", "F", "F", "F", "F", "Na", "Na", "Na", "Na", "Na", "Na", "F", "F", "F", "F", "F", "F", "Na", "Na", "Na", "Na", "Na", "Na", "F", "F", "F", "F", "F", "F", "Na", "Na", "Na", "Na", "Na", "Na", "F", "F", "F", "F", "F", "F", "Na", "Na", "Na", "Na", "Na", "Na", "Ni", "Ni", "Ni", "Ni", "Ni", "Ni", "Ni", "Ni", "Ni", "Ni", "Ni", "Ni", "Ni", "Ni", "Ni", "Ni", "Ni", "Ni", "Ni", "Ni", "Ni", "Ni", "Ni", "Ni", "Ni", "Ni", "Ni", "Ni", "Ni", "Ni", "Ni", "Ni", "Ni", "Ni", "Ni", "Ni", "Ni", "Ni", "Ni", "Ni", "Ni", "Ni", "Ni", "Ni", "Ni", "Ni", "Ni", "Ni", "Ni", "Ni", "Ni", "Ni", "Ni", "Ni", "Ni", "Ni", "Ni", "Ni", "Ni", "Ni", "Ni", "Ni", "Ni", "Ni", "Ni", "Ni", "Ni", "Ni"], "positions_angstrom": [[6.463, 2.282, 5.5], [6.463, 6.853, 5.5], [6.463, 11.424, 5.5], [3.231, 2.282, 5.5], [3.231, 6.853, 5.5], [3.231, 11.424, 5.5], [0.001, 13.709, 5.534], [0.001, 4.568, 5.534], [0.001, 9.138, 5.534], [3.233, 13.709, 5.534], [3.233, 4.568, 5.534], [3.233, 9.138, 5.534], [1.616, 13.71, 7.065], [1.616, 4.569, 7.065], [1.616, 9.139, 7.065], [4.848, 13.71, 7.065], [4.848, 4.569, 7.065], [4.848, 9.139, 7.065], [1.616, 2.283, 7.053], [1.616, 6.854, 7.053], [1.616, 11.424, 7.053], [4.848, 2.283, 7.053], [4.848, 6.854, 7.053], [4.848, 11.424, 7.053], [0.0, 2.285, 8.72], [0.0, 6.856, 8.72], [0.0, 11.427, 8.72], [3.232, 2.285, 8.72], [3.232, 6.856, 8.72], [3.232, 11.427, 8.72], [0.0, 0.0, 8.72], [0.0, 4.571, 8.72], [0.0, 9.141, 8.72], [3.232, 0.0, 8.72], [3.232, 4.571, 8.72], [3.232, 9.141, 8.72], [1.629, 0.005, 10.328], [1.596, 4.586, 10.361], [1.612, 9.156, 10.379], [4.867, -0.009, 10.355], [4.835, 4.572, 10.333], [4.856, 9.131, 10.379], [1.613, 2.287, 10.292], [1.606, 6.874, 10.302], [1.622, 11.44, 10.311], [4.851, 2.288, 10.295], [4.844, 6.847, 10.311], [4.859, 11.414, 10.302], [6.465, 2.294, 11.907], [6.463, 6.871, 11.958], [6.47, 11.423, 11.954], [3.23, 2.292, 11.906], [3.202, 6.86, 11.936], [3.264, 11.434, 11.933], [6.496, 0.015, 11.979], [6.434, 4.567, 11.99], [6.47, 9.149, 12.06], [3.284, 0.019, 11.969], [3.178, 4.563, 11.975], [3.239, 9.149, 12.008], [1.686, -0.072, 13.453], [1.523, 4.404, 13.699], [1.7, 9.06, 13.665], [4.954, 0.189, 13.667], [4.777, 4.654, 13.461], [4.803, 9.26, 13.661], [1.62, 2.154, 13.431], [1.606, 6.763, 13.474], [1.648, 11.416, 13.466], [4.841, 2.423, 13.431], [4.821, 6.886, 13.464], [4.861, 11.55, 13.468], [5.936, 5.513, 16.032], [10.146, 4.698, 15.977], [7.843, 3.947, 15.806], [6.314, 7.905, 16.061], [10.491, 7.11, 16.09], [8.237, 6.338, 16.113], [6.691, 10.375, 16.06], [4.441, 9.507, 15.792], [8.558, 8.773, 15.797], [7.072, 12.763, 16.032], [4.794, 11.94, 16.113], [8.998, 11.161, 16.092], [7.445, 15.202, 16.074], [5.156, 14.331, 15.807], [9.322, 13.576, 15.986], [5.564, 16.79, 16.071], [9.734, 15.99, 16.058], [7.325, 5.194, 17.981], [5.035, 4.398, 18.011], [9.207, 3.601, 17.96], [7.696, 7.646, 18.0], [5.414, 6.822, 18.019], [9.604, 6.004, 18.024], [8.08, 10.033, 17.995], [5.777, 9.243, 17.987], [9.954, 8.457, 17.936], [8.452, 12.469, 18.012], [6.176, 11.662, 18.025], [10.365, 10.826, 18.001], [8.834, 14.884, 18.012], [6.534, 14.087, 17.982], [4.257, 13.287, 17.979], [6.946, 16.514, 17.986], [4.66, 15.674, 17.975], [8.694, 4.913, 19.989], [6.413, 4.106, 19.989], [4.131, 3.3, 19.989], [9.074, 7.333, 19.989], [6.793, 6.526, 19.989], [4.512, 5.72, 19.989], [9.454, 9.753, 19.989], [7.173, 8.946, 19.989], [4.892, 8.139, 19.989], [9.835, 12.172, 19.989], [7.553, 11.366, 19.989], [5.272, 10.559, 19.989], [10.215, 14.592, 19.989], [7.934, 13.786, 19.989], [5.652, 12.979, 19.989], [8.314, 16.205, 19.989], [6.032, 15.399, 19.989], [5.906, 5.451, 21.99], [10.088, 4.644, 21.99], [7.807, 3.838, 21.99], [6.286, 7.871, 21.99], [10.468, 7.064, 21.99], [8.187, 6.257, 21.99], [6.666, 10.29, 21.99], [4.385, 9.484, 21.99], [8.567, 8.677, 21.99], [7.046, 12.71, 21.99], [4.765, 11.904, 21.99], [8.948, 11.097, 21.99], [7.427, 15.13, 21.99], [5.145, 14.323, 21.99], [9.328, 13.517, 21.99], [5.526, 16.743, 21.99], [9.708, 15.936, 21.99]]}, "run_times": ["search of a film's placings with PET-MAD (140 atoms): 121 s on 16 vCPUs (AMD EPYC).", "r²SCAN+rVV10 relaxation of a slab (140 atoms): 837 s on 60 vCPUs (Intel Xeon).", "r²SCAN+rVV10 relaxation of a slab, 4 runs (68 to 72 atoms): 27 to 472 s each on 16 vCPUs (AMD EPYC).", "r²SCAN+rVV10 levels of a slab (140 atoms): 398 s on 60 vCPUs (Intel Xeon)."]}